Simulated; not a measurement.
{"formula": "ScAlN2", "space_group": "Pmc2_1", "property": "point defect", "of": {"defect": "Mg on Al's site"}, "method": {"name": "HSE06 supercell at one k-point, with the atoms held where r²SCAN left them after a search in PBEsol, and corrected for its size", "program": "VASP 6.6.1, with our DFT code for the band gap and the permittivities, and pydefect 0.10.1 for the correction", "known_error": "Only two deep acceptors' levels were checked, which were 0.06 and 0.13 eV deeper than measured."}, "notes": ["Charges from +3 to −1 were calculated, in a supercell of 64 atoms whose images lie 9.9 Å apart. There, at one mean-value k-point, away from Γ, VASP relaxed 14 defect structures with PBEsol, and then, with r²SCAN, the best at each charge that the defect held. A relaxation stops, often at its first step in the second functional, once it is predicted to gain under 4 meV more in the first or 8 meV in the second, and that gain is counted. One that runs out of steps may have up to 50 meV left. The size correction (after Kumagai and Oba) uses a static permittivity of 9.8 to 15.4 by axis.", "Only the nearest neighbours are listed, so longer bonds may be left out.", "The remaining notes are on the crystal's structure and ground state.", "The gap in r²SCAN is typically 20 to 30% too narrow, by our tests."], "caution": "Some of these results are doubtful; see the notes after them.", "structure": {"cell": {"a": 3.323, "b": 5.904, "c": 4.952}, "sites": [["Sc", "2a", 0, 0.1755, 0], ["Al", "2b", 0.5, 0.3403, 0.4814], ["N", "2a", 0, 0.1831, 0.5643], ["N", "2b", 0.5, 0.3594, 0.1015]], "relaxed_in": "r²SCAN", "starting_structure": "an ordered model of a disordered alloy, made by putting other elements into a structure from the Materials Project or the Crystallography Open Database and relaxing it with the learned potential PET-OMat"}, "values": {"host_band_gap_eV": 4.22, "stable_charges": null, "transition_levels": [{"charges": "+2/-1", "above_valence_band_eV": null, "below_conduction_band_eV": null}]}, "ground_state": {"method": "r²SCAN", "program": "our DFT code", "energy_above_hull_meV_per_atom": 197, "magnetic_order": "none"}, "notes_on_the_results": {"notes": ["VASP then ran HSE06 on five of the defect's structures and on the perfect cell, with the atoms held. Those are the states that were stable in r²SCAN or might become so, and the hybrid hasn't tested any other charge. The valence-band top is the perfect cell's highest level, moved by r²SCAN's step from its k-point to the true top, and the gap of 4.2 eV is HSE06's by our DFT code.", "The study in r²SCAN has these doubts. The closed shell at a charge of +1 came out unstable beside a stable open one, from whose structure it wasn't started. So a lower form or spin of it may have been missed, and its energy and levels aren't settled. The hybrid ran only on its structures, so a level beside a charge of +1 isn't settled here either.", "As the Fermi level rises through the gap, the defect's charge seems to go from +2 to −1. (+2/−1) isn't settled, and came out 0.48 eV above the valence-band top and 3.75 eV below the conduction-band bottom. It takes more than one electron at once (negative U), and there the charge +1 lies 0.13 eV higher and 0 lies 0.07 eV higher.", "Counting from the valence-band top, the study from r²SCAN's energies, in the same gap, has (+2/−1) at 0.47 eV. Not all of that study's levels are settled.", "At a charge of −1, it has 4 N at 2.02 to 2.12 Å, where Al had 4 N at 1.87 to 1.95 Å. At a charge of +2, with one unpaired electron and 77% of the atoms' spin on two N, it has 5 N at 1.98 to 2.39 Å, where Al had 4 N at 1.87 to 1.95 Å, and lies 0.6 Å off the site, and one N atom has moved 1.2 Å off its site.", "At a charge of +2, HSE06 leaves a force of 0.8 eV/Å, net of any in the perfect cell, on an atom, so that state might gain up to some tenths of an eV by relaxing.", "HSE06 often makes so wide a gap too narrow, by a few tenths of an eV or, in the widest, by over 2 eV, so levels may lie further from one edge or both than is given, and one just inside the true gap may be missed.", "The remaining notes are on the crystal's structure and ground state.", "Another structure of this formula, one from the Materials Project in space group Pna2_1, lies 20 meV per atom below the crystal."]}, "run_times": {"this_property": ["Our DFT code, r²SCAN single point (8 atoms, 90 k-points): 6 s on 4 vCPUs (Intel Xeon).", "Our DFT code, HSE06 single point with band energies (8 atoms, 64 k-points, bands at 2 k-points): 16 s on 16 vCPUs (AMD EPYC).", "Our DFT code, r²SCAN single point with band energies (8 atoms, 250 k-points, bands at 4 k-points): 10 s on 4 vCPUs (Intel Xeon).", "Our DFT code, r²SCAN DFPT Γ-point phonons, permittivity and Born charges with their ground state (8 atoms, 90 k-points, further k-points of its own for the field's response): 10 s on 16 vCPUs (AMD EPYC).", "pydefect, finite-size charge corrections, 25 runs: 2 to 5 s each on 4 vCPUs, summing to 61 s.", "Its runs, timed or not, include those on the perfect crystal, and the semilocal search for the defect's structures."]}}